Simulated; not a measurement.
{"material": "amorphous SiO₂/largely crystalline HfO₂ with an oxide layer of 50% Be and 50% La, at 3.6×10¹⁴ cations/cm²", "family": "thinner and thicker dipole layers between amorphous silica and largely crystalline hafnia", "design": {"dopant": "La", "codopant": "Be", "share": 50, "cations": 4}, "added_cations_1e14_per_cm2": {"Be": 1.81, "La": 1.81}, "method": "Learned potentials made this structure. NEP89 quenched the two films, and PET-MAD relaxed them, and then, with every mass set to 25 u, melted the middle of the stack at 5000 K, held it at 3200 K for 4.5 ps, cooled it to 1400 K in 9 ps and then to 100 K, and relaxed it. r²SCAN at 500 eV (PAW, Γ point, dipole correction) then relaxed it for up to 12 steps, towards 0.12 eV/Å. Atoms tagged 0 stayed where the potentials put them, and those tagged 2 moved as one body. The undoped stacks' and crystalline oxides' values were calculated beforehand in the DFT code, with the same PAW files. A threshold shift is the vacuum step of a blank, which is the same stack with a layer of HfO₂, less this stack's. The blank's layer has as many cations as this one. What HSE06 adds to the blank is taken from a blank with eight. No cell was tested for whether bonds still join the silica to the hafnia.", "check_against_measurements": "At this dose the method failed its check. With La, Al and Y, mean shifts from the blank were 0.165 V off, where predicting no shift gives 0.166, though the three came out in the measured order. From the stack with no layer, which wasn't the check's zero, they were 0.05 V off. The measured values were interpolated or scaled from other doses, and the other elements and quantities are unchecked at this one. No measured shift was compared for Be. Measured with La alone, in other stacks: −55 mV for each 10¹⁴/cm² (Suarez-Segovia et al., IEEE Electron Device Letters), and −0.35 V from a cap of unknown dose (Sato et al., VLSI Symposium 2008).", "limits": "There is no silicon channel, gate metal or fixed charge, and the layer was put at the interface by hand. The potentials have no explicit long-range electrostatics. PET-MAD's energies favour large dipoles more than r²SCAN's do, so it probably exaggerates differences between layers. The slab's free faces can set its gap. The melt's height is fixed by an assumed volume for each oxide, which the added thickness mostly repeats.", "note": "This is one small glass. Its step scatters from glass to glass by 0.6 to 1.2 V, depending on the layer, so only the mean of many is a prediction. A state's shares are as the DFT code divides it among the atoms, and another division would give other shares.", "zero_of_the_shifts": "The blank only adds HfO₂ to HfO₂, which should shift nothing, yet its vacuum step lies 0.21 ± 0.05 V from that of the stack with no layer, for an unknown cause. So the zero of these shifts is unsure by about that much, and those from the blank were mostly more negative than the measured ones.", "threshold_shift_of_all_cells_V": {"mean": -0.301, "standard_error": 0.077, "cells": 127, "mean_from_the_stack_with_no_layer": -0.089}, "r2SCAN": {"vacuum_step_hafnia_less_silica_eV": 0.304, "slab_gap_eV": 3.673, "highest_filled_state_shares": {"O": 0.95, "Si": 0.0, "Hf": 0.05, "La": 0.0, "Be": 0.0}, "lowest_empty_state_shares": {"O": 0.63, "Si": 0.22, "Hf": 0.11, "La": 0.03, "Be": 0.01}, "threshold_shift_V": -1.733, "largest_force_left_eV_per_angstrom": 0.055, "dopants": {"Be": {"effective_coordination_number": 2.63, "oxygen_bond_angstrom": 1.517, "share_of_its_oxygens_on_Si": 0.33, "share_of_its_oxygens_on_Hf": 0.67}, "La": {"effective_coordination_number": 4.67, "oxygen_bond_angstrom": 2.388, "share_of_its_oxygens_on_Si": 0.1, "share_of_its_oxygens_on_Hf": 0.9}}, "Si_O_Si_bridges": 47, "oxygens_on_one_Si": 2, "O_O_bonds": 0}, "structure_from_the_learned_potentials": {"cell_angstrom": [10.5, 10.5, 28.0], "elements": "O O O O O Si Si O O O O O O O Si O O Si O O O Si Si Si Si O O Si O O O Si O Si O O O O O O O Si O O O Si O Si O O Si Si O O Si O Si O O Si Si O O O Si O Si O O Si O Si O O O O Hf Hf O Hf Hf O O O O O O O O Hf O O Hf Hf O Hf O Hf Hf O O O Hf O Hf Hf O Hf O Hf O O O O Hf O Hf Hf O Hf O Hf O Hf O O O O O O O O O O O O O O O Hf Hf Hf O O O La Be O La O O O Be", "tags": "000100001100000111100001011101001111100100100110101111101101001110011110211212212211111222212122211111211222112122121222111211122212112221212112111111111", "positions_angstrom": [[8.595, 2.858, 5.435], [7.49, 2.323, 7.745], [4.572, 2.184, 8.03], [5.718, 4.713, 12.0], [8.938, 7.068, 8.687], [7.246, 3.088, 6.336], [4.482, 1.883, 6.44], [7.182, 4.684, 6.619], [7.053, 4.582, 16.945], [4.846, 10.486, 9.628], [0.291, 10.341, 8.1], [3.583, 8.041, 5.983], [9.866, 8.601, 6.394], [5.073, 6.066, 6.547], [10.054, 2.414, 6.037], [9.904, 4.523, 11.775], [1.659, 5.55, 12.45], [4.826, 1.601, 9.485], [3.66, 2.125, 10.473], [5.875, 2.416, 5.756], [7.478, 7.368, 6.585], [3.532, 6.531, 6.587], [8.811, 2.454, 8.667], [4.375, 7.991, 12.137], [6.568, 6.095, 7.122], [8.729, 3.78, 9.526], [2.379, 9.959, 10.616], [3.756, 2.165, 12.1], [2.935, 6.519, 8.108], [3.505, 5.049, 10.205], [10.207, 0.818, 5.699], [3.209, 9.513, 6.571], [3.432, 3.678, 12.534], [10.072, 8.726, 11.894], [0.745, 9.564, 12.662], [3.304, 8.969, 12.865], [9.023, 1.16, 9.601], [2.65, 5.409, 5.774], [6.499, 6.269, 8.743], [6.27, 2.047, 10.062], [4.184, 0.282, 6.195], [2.167, 3.931, 6.315], [0.976, 5.612, 9.858], [8.343, 9.506, 8.212], [10.048, 2.59, 7.647], [7.676, 6.808, 9.735], [5.315, 1.769, 12.487], [9.527, 10.202, 9.109], [7.895, 5.711, 10.905], [0.786, 3.398, 5.611], [4.182, 4.934, 11.714], [2.258, 10.052, 12.245], [9.864, 9.428, 10.468], [4.201, 8.135, 10.513], [0.502, 5.702, 11.427], [2.064, 4.099, 7.949], [3.619, 9.431, 9.696], [2.708, 1.054, 12.697], [1.741, 9.798, 5.975], [8.51, 4.207, 11.034], [8.673, 8.107, 7.418], [3.147, 9.31, 8.173], [10.335, 7.177, 11.652], [5.869, 8.486, 12.587], [7.219, 9.067, 11.89], [3.262, 2.797, 5.91], [2.335, 5.307, 9.02], [7.341, 8.214, 10.509], [7.246, 0.204, 11.786], [6.679, 1.738, 11.589], [8.628, 8.754, 12.774], [0.245, 10.005, 6.51], [3.901, 2.804, 22.498], [5.208, 6.594, 18.853], [4.521, 4.781, 16.8], [1.46, 2.803, 22.559], [9.025, 1.006, 18.486], [2.609, 4.553, 22.133], [9.109, 8.052, 20.544], [8.158, 1.404, 15.51], [0.021, 6.302, 21.034], [9.15, 9.808, 22.494], [2.092, 8.293, 16.857], [1.086, 4.589, 16.993], [10.116, 6.499, 18.682], [7.499, 9.811, 15.522], [9.835, 0.781, 16.62], [9.149, 2.807, 22.497], [6.708, 2.805, 22.552], [2.608, 1.052, 22.132], [6.389, 1.055, 20.733], [2.284, 0.458, 15.802], [7.855, 4.554, 22.126], [5.854, 6.267, 17.017], [1.46, 9.801, 22.557], [0.022, 2.804, 21.028], [9.112, 1.061, 20.541], [2.79, 4.275, 17.95], [3.625, 1.212, 18.542], [10.05, 8.494, 16.596], [10.049, 2.668, 18.887], [7.592, 7.553, 17.26], [2.608, 8.051, 22.134], [2.47, 10.044, 18.51], [1.054, 6.595, 16.447], [5.27, 6.305, 21.024], [6.385, 4.555, 20.735], [7.856, 8.054, 22.126], [3.932, 6.458, 12.578], [5.655, 2.992, 16.929], [3.861, 1.055, 20.547], [10.334, 9.862, 18.864], [6.709, 6.305, 22.55], [3.902, 9.807, 22.504], [9.111, 8.233, 18.463], [3.86, 8.059, 20.547], [3.528, 8.09, 18.393], [7.858, 1.055, 22.124], [1.137, 1.054, 20.743], [0.024, 9.802, 21.028], [2.552, 6.306, 18.233], [6.147, 9.673, 17.2], [4.932, 0.707, 16.68], [5.271, 2.804, 21.025], [6.803, 6.605, 14.995], [8.921, 2.987, 14.744], [7.558, 1.908, 17.361], [1.135, 4.555, 20.747], [1.462, 6.302, 22.565], [3.904, 6.305, 22.501], [7.734, 9.848, 18.478], [6.709, 9.805, 22.552], [3.548, 2.582, 16.725], [4.901, 8.145, 16.791], [9.106, 4.56, 20.542], [3.858, 4.558, 20.544], [9.15, 6.304, 22.506], [5.205, 2.602, 18.857], [1.137, 8.049, 20.745], [1.092, 10.009, 16.984], [5.27, 9.805, 21.029], [8.36, 7.769, 15.364], [2.347, 2.649, 18.963], [6.386, 8.056, 20.735], [7.79, 2.957, 11.9], [9.317, 4.468, 17.792], [3.544, 1.224, 15.963], [5.005, 9.784, 18.906], [7.26, 4.41, 14.099], [9.612, 6.234, 15.547], [2.153, 6.427, 14.911], [6.378, 2.48, 15.081], [2.472, 6.181, 13.507]]}, "structure_after_r2SCAN": {"cell_angstrom": [10.5, 10.5, 28.0], "elements": "O O O O O Si Si O O O O O O O Si O O Si O O O Si Si Si Si O O Si O O O Si O Si O O O O O O O Si O O O Si O Si O O Si Si O O Si O Si O O Si Si O O O Si O Si O O Si O Si O O O O Hf Hf O Hf Hf O O O O O O O O Hf O O Hf Hf O Hf O Hf Hf O O O Hf O Hf Hf O Hf O Hf O O O O Hf O Hf Hf O Hf O Hf O Hf O O O O O O O O O O O O O O O Hf Hf Hf O O O La Be O La O O O Be", "tags": "000100001100000111100001011101001111100100100110101111101101001110011110211212212211111222212122211111211222112122121222111211122212112221212112111111111", "positions_angstrom": [[8.595, 2.858, 5.435], [7.49, 2.323, 7.745], [4.572, 2.184, 8.03], [5.674, 4.998, 11.897], [8.938, 7.068, 8.687], [7.246, 3.088, 6.336], [4.482, 1.883, 6.44], [7.182, 4.684, 6.619], [6.798, 5.44, 16.599], [4.806, 10.546, 9.664], [0.291, 10.341, 8.1], [3.583, 8.041, 5.983], [9.866, 8.601, 6.394], [5.073, 6.066, 6.547], [10.054, 2.414, 6.037], [9.967, 4.526, 11.733], [1.727, 5.583, 12.402], [4.803, 1.661, 9.505], [3.634, 2.229, 10.457], [5.875, 2.416, 5.756], [7.478, 7.368, 6.585], [3.532, 6.531, 6.587], [8.811, 2.454, 8.667], [4.324, 8.118, 12.113], [6.568, 6.095, 7.122], [8.73, 3.781, 9.525], [2.316, 10.051, 10.581], [3.746, 2.254, 12.083], [2.935, 6.519, 8.108], [3.468, 5.084, 10.206], [10.207, 0.818, 5.699], [3.209, 9.513, 6.571], [3.491, 3.763, 12.558], [10.066, 8.764, 11.897], [0.698, 9.678, 12.635], [3.282, 9.125, 12.822], [9.031, 1.161, 9.595], [2.65, 5.409, 5.774], [6.499, 6.269, 8.743], [6.243, 2.153, 10.046], [4.184, 0.282, 6.195], [2.167, 3.931, 6.315], [0.972, 5.669, 9.836], [8.343, 9.506, 8.212], [10.048, 2.59, 7.647], [7.678, 6.805, 9.733], [5.29, 1.79, 12.445], [9.527, 10.202, 9.109], [7.951, 5.731, 10.919], [0.786, 3.398, 5.611], [4.109, 5.072, 11.731], [2.21, 10.174, 12.214], [9.862, 9.396, 10.439], [4.11, 8.18, 10.49], [0.526, 5.737, 11.419], [2.064, 4.099, 7.949], [3.569, 9.496, 9.7], [2.652, 1.177, 12.642], [1.741, 9.798, 5.975], [8.554, 4.209, 11.044], [8.673, 8.107, 7.418], [3.147, 9.31, 8.173], [10.338, 7.206, 11.709], [5.819, 8.657, 12.452], [7.184, 9.174, 11.773], [3.262, 2.797, 5.91], [2.335, 5.307, 9.02], [7.336, 8.225, 10.466], [7.25, 0.291, 11.647], [6.658, 1.823, 11.567], [8.574, 8.872, 12.712], [0.245, 10.005, 6.51], [3.63, 3.687, 22.155], [4.942, 7.482, 18.518], [4.27, 5.662, 16.47], [1.189, 3.686, 22.216], [8.77, 1.869, 18.156], [2.338, 5.436, 21.79], [8.838, 8.935, 20.201], [7.949, 2.267, 15.196], [-0.25, 7.185, 20.691], [8.879, 10.691, 22.152], [1.861, 9.159, 16.474], [0.854, 5.439, 16.75], [9.887, 7.384, 18.332], [7.283, 10.653, 15.171], [9.587, 1.603, 16.294], [8.878, 3.69, 22.154], [6.437, 3.688, 22.209], [2.337, 1.936, 21.789], [6.118, 1.938, 20.39], [2.025, 1.366, 15.54], [7.584, 5.437, 21.783], [5.597, 7.137, 16.688], [1.188, 10.684, 22.214], [-0.249, 3.687, 20.685], [8.841, 1.944, 20.198], [2.576, 5.145, 17.672], [3.365, 2.072, 18.199], [9.801, 9.329, 16.273], [9.79, 3.528, 18.551], [7.323, 8.423, 16.98], [2.337, 8.934, 21.791], [2.205, 10.892, 18.201], [0.804, 7.438, 16.206], [4.999, 7.188, 20.681], [6.114, 5.438, 20.392], [7.585, 8.937, 21.783], [3.872, 6.61, 12.606], [5.412, 3.855, 16.58], [3.59, 1.938, 20.204], [10.08, 10.728, 18.528], [6.438, 7.188, 22.207], [3.631, 10.69, 22.161], [8.847, 9.105, 18.148], [3.589, 8.942, 20.204], [3.284, 8.972, 18.05], [7.587, 1.938, 21.781], [0.866, 1.937, 20.4], [-0.247, 10.685, 20.685], [2.291, 7.201, 17.902], [5.9, 10.539, 16.853], [4.691, 1.58, 16.31], [5.0, 3.687, 20.682], [6.57, 7.444, 14.728], [8.79, 3.883, 14.6], [7.307, 2.756, 17.033], [0.864, 5.438, 20.404], [1.19, 7.185, 22.222], [3.633, 7.188, 22.158], [7.479, 10.722, 18.139], [6.438, 10.688, 22.209], [3.311, 3.478, 16.385], [4.655, 9.013, 16.437], [8.835, 5.444, 20.199], [3.586, 5.442, 20.201], [8.879, 7.187, 22.163], [4.942, 3.483, 18.505], [0.866, 8.932, 20.402], [0.844, 10.856, 16.675], [4.999, 10.689, 20.686], [8.149, 8.598, 15.097], [2.092, 3.498, 18.623], [6.115, 8.939, 20.392], [7.777, 3.009, 11.901], [9.062, 5.322, 17.466], [3.294, 2.121, 15.653], [4.751, 10.662, 18.544], [7.189, 5.295, 13.894], [9.343, 7.02, 15.292], [1.838, 7.126, 14.622], [6.204, 3.355, 14.74], [2.352, 6.46, 13.44]]}, "run_times": ["melt and quench of 2 cells with the learned potential PET-MAD, 64 runs (153 atoms): 1,815 to 4,744 s each on 4 vCPUs (AMD EPYC, Intel Xeon).", "r²SCAN relaxation, 127 runs (153 atoms): 96 to 649 s each on 16 vCPUs (AMD EPYC, Intel Xeon).", "HSE06 single point, 4 runs (153 atoms): 370 to 755 s each on 16 vCPUs (AMD EPYC, Intel Xeon)."]}